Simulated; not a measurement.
{"formula": "Li4PbPtO6", "space_group": "C2", "property": "spin–orbit splittings at the band edges", "method": {"name": "r²SCAN with spin–orbit coupling", "program": "dft", "known_error": "In our tests on 11 semiconductors with no atom heavier than tellurium, r²SCAN's split-off energies were typically 5% under the measured ones (in Carrier and Wei, arXiv:cond-mat/0403409), while its gaps are usually too narrow, and its spin splittings have had only one test against measurement (Sakano et al., arXiv:1205.3005)."}, "notes": ["The bands, and so the gap, were made self-consistent with spin–orbit coupling, with no atom moved.", "Coordinates of k are in the reciprocal axes of the conventional cell.", "The remaining notes are on the crystal's structure and ground state.", "In our tests on compounds of Rh, Ir, Pd, Pt or Au with oxygen or a halogen, the gap in r²SCAN was typically 30 to 50% narrower than HSE06's, which may itself be too wide."], "structure": {"cell": {"a": 5.323, "b": 9.426, "c": 5.14, "beta": 108.24}, "sites": [["Li", "2a", 0, 0, 0], ["Li", "2a", 0, 0.289, 0], ["Li", "2a", 0, 0.6154, 0], ["Li", "2b", 0, 0.4694, 0.5], ["Pb", "2b", 0, 0.8047, 0.5], ["Pt", "2b", 0, 0.1353, 0.5], ["O", "4c", 0.2256, 0.288, 0.7362], ["O", "4c", 0.2398, 0.1371, 0.2631], ["O", "4c", 0.2269, 0.9815, 0.7393]], "relaxed_in": "r²SCAN", "starting_structure": "a calculated one from the Open Quantum Materials Database"}, "values": {"r²SCAN_gap_without_the_coupling_eV": 2.04, "r²SCAN_gap_with_the_coupling_eV": 1.96, "valence_top_at": "near k = (0.43, 1, −0.35)", "conduction_bottom_at": "Γ", "valence_spin_splitting_meV": 81, "conduction_spin_splitting_meV": 0, "conduction_spin_splitting_coefficient_α_eV_Å": 0.09}, "ground_state": {"method": "r²SCAN", "program": "dft", "energy_above_hull_meV_per_atom": 0, "magnetic_order": "none"}, "notes_on_the_results": {"notes": ["Without the coupling, neither edge is a threefold level that lies clear of the other bands, so no split-off energy is given.", "Spins at the valence edge: the band's two branches lie 81 meV apart, with their spins roughly along [1 0 1]. The edge is a valley away from the k-points at which time reversal makes them meet, so it has no linear coefficient. Of such points the band comes nearest to the edge at the zone-boundary point k = (0, 1, 0), 44 meV lower, near which its branches part by 2αk, with α of 0.34 eV Å roughly along [1 0 0] and 0.08 across it.", "Spins at the conduction edge: the band's two branches lie within 1 meV of each other. Near Γ they part by 2αk, with a linear coefficient α of 0.09 eV Å roughly along [3 0 1], 0.08 along [0 1 0], and next to nothing at right angles to both. The spins point towards the point or away from it, in a radial pattern. Their component along any one axis makes up at most 60% of their squared length, with each direction of k weighted by its splitting squared. Rashba's pattern makes up 5% of the spins' squared length, with the same weights."]}, "run_times": {"this_property": ["r²SCAN+SOC single point with band energies (12 atoms, 80 k-points, with a search for the band edges over many further k-points): 32 s on 16 vCPUs (Intel Xeon)."]}}